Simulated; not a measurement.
{"formula": "Ag2CuHgCl6", "space_group": "P1", "property": "magnetic ground state among collinear orders", "method": {"name": "r²SCAN+rVV10", "program": "dft", "known_error": "On insulators without a U in our tests, it told rightly whether a magnet has a net moment or is an antiferromagnet in 124 of 135, missed measured ordered moments by 0.4 μB on average, and gave an order to 9 of 22 that really have none. Its competing phases and elements may have used any of our builds. Put on one zero, their energies agreed within 0.13 meV per atom in nine of ten, but about one magnetic run in fifty ended in another state."}, "notes": ["The moments are spins alone, and a site's is that within a sphere whose radius is about 0.4 of its atom's shortest bond.", "A label such as Cl2 counts that element's sites, in the structure's order.", "The values with spin–orbit coupling rest on a further run, with no atom moved and the spins started along c. All the others leave it out.", "r²SCAN binds monovalent Cu in halides too weakly against divalent Cu and the metal, by 0.3 to 0.5 eV for each Cu atom in our tests against measurement. So it makes the real CuCl, CuBr and CuI unstable, and halides with less Cu too stable.", "Without a U, the gap in r²SCAN+rVV10 of a compound with moments on an open d shell can be several times too narrow."], "caution": "Some of these results are doubtful; see the notes after them.", "structure": {"cell": {"a": 6.485, "b": 6.714, "c": 6.73, "alpha": 65.84, "beta": 64.73, "gamma": 63.81}, "sites": [["Ag", "1a", 0, 0, 0], ["Ag", "1a", 0.4409, 0.5234, 0.5405], ["Cu", "1a", 0.763, 0.6309, 0.8279], ["Hg", "1a", 0.255, 0.1482, 0.3206], ["Cl", "1a", 0.0375, 0.8903, 0.4162], ["Cl", "1a", 0.1161, 0.3964, 0.9169], ["Cl", "1a", 0.4199, 0.8559, 0.7224], ["Cl", "1a", 0.5168, 0.361, 0.2192], ["Cl", "1a", 0.6769, 0.8489, 0.0556], ["Cl", "1a", 0.8452, 0.3905, 0.6187]], "relaxed_in": "r²SCAN+rVV10", "starting_structure": "a calculated one from the Alexandria database"}, "values": {"magnetic_order": "antiferromagnetic", "kind_of_order_is_decided_in_this_method": true, "net_moment_μB_per_formula_unit": 0.0, "site_moments_μB": {"Cu": [0.54, -0.54], "Cl2": [0.07, -0.07], "Cl3": [0.07, -0.07], "Cl5": [0.08, -0.08], "Cl6": [0.08, -0.08]}, "with_spin_orbit": {"sizes_of_spin_moments_μB": {"Cu": 0.54}}, "without_it_on_the_same_k_points": {"sizes_of_spin_moments_μB": {"Cu": 0.54}}, "list_of_orders": [{"order": "the ground state's order (spins opposed in none of the Cu–Cu pairs at 6.48 Å, none at 6.71 Å and all at 6.73 Å)", "energy_meV_per_magnetic_atom": -1.1}, {"order": "spins opposed in all of the Cu–Cu pairs at 6.48 Å, none at 6.71 Å and none at 6.73 Å", "energy_meV_per_magnetic_atom": -0.8}, {"order": "spins opposed in all of the Cu–Cu pairs at 6.48 Å, all at 6.71 Å and all at 6.73 Å", "energy_meV_per_magnetic_atom": -0.3}, {"order": "spins opposed in none of the Cu–Cu pairs at 6.48 Å, all at 6.71 Å and none at 6.73 Å", "energy_meV_per_magnetic_atom": -0.1}, {"order": "parallel spins", "energy_meV_per_magnetic_atom": 0}]}, "ground_state": {"method": "r²SCAN+rVV10", "program": "dft", "energy_above_hull_meV_per_atom": 36}, "notes_on_the_results": {"notes": ["By their coarse meshes of k-points, the list's energies can be several meV off.", "The crystal's relaxation moved far from the starting structure.", "Spins are parallel out to 6.71 Å, and opposed in all of the Cu–Cu pairs at 6.73 Å and in none at 6.98 Å. The spins form alternating (001) layers, 5.9 Å apart. With its spins parallel, the net moment is 1.00 μB per formula unit, which counts the spin outside the spheres too.", "This is the lowest state found from 13 collinear starts. The list's distances and energies, per Cu, are from rougher runs with fewer k-points, on the structure relaxed from parallel spins. With the full k-points, and relaxed only where that promised a gain, this state lies 1.1 meV per Cu below parallel spins. Relaxing this order promised next to no gain, so its structure is the one to which the parallel start relaxed. The list leaves out further states, from +0.7 up."]}}